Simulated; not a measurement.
{"formula": "CsRb2MnBr5", "space_group": "I4/mcm", "property": "band gap", "method": {"name": "HSE06, without phonons or spin–orbit coupling", "program": "dft"}, "notes": ["Excitations within a partly filled d shell can absorb light far below this gap.", "Coordinates of k are in the reciprocal axes of the conventional cell.", "The remaining notes are on the crystal's structure and ground state.", "r²SCAN+U+rVV10 can choose the wrong magnetic order, or give one to a crystal that really has none."], "caution": "The crystal's structure or ground state is in some doubt; see the notes after the results.", "structure": {"cell": {"a": 9.164, "c": 15.219}, "sites": [["Cs", "4a", 0, 0, 0.25], ["Rb", "8h", 0.1564, 0.6564, 0], ["Mn", "4b", 0, 0.5, 0.25], ["Br", "4c", 0, 0, 0], ["Br", "16l", 0.1504, 0.6504, 0.3523]], "relaxed_in": "r²SCAN+U+rVV10 (U = 1.7 eV on Mn)", "starting_structure": "a calculated one from the Alexandria database"}, "values": {"band_gap_eV": 4.92, "gap_type": "indirect", "valence_top_at": "zone-boundary point k = (0, 0, 1)", "conduction_bottom_at": "Γ", "least_direct_gap_eV": 5.01, "least_direct_gap_at": "Γ", "sizes_of_the_largest_moments_within_atomic_spheres_μB": {"Mn": 4.4}}, "ground_state": {"method": "r²SCAN+U+rVV10", "program": "dft", "energy_above_hull_meV_per_atom": 7, "band_gap_eV": 4.26, "magnetic_order": "antiferromagnetic", "kind_of_order_is_decided_in_this_method": false}, "notes_on_the_results": {"notes": ["The remaining notes are on the crystal's structure and ground state.", "The magnetic order is undecided, since the lowest states are too close to rank with confidence.", "The gap depends on the order: in r²SCAN+U+rVV10 and on the same k-points, another state, with a net moment of 5.0 μB per formula unit, has a gap that is 0.14 eV narrower."], "on_the_method": {"known_error": "We have no test on such salts of divalent manganese, and in our tests on ten ionic halides without moments, to which it gave 4 to 6 eV, HSE06 was 1.1 to 2.6 eV narrower than the measured band gap."}}, "run_times": {"this_property": ["HSE06 single point with band energies (18 atoms, 2×2×2 k-mesh, bands at 2 k-points, spin-polarised): 36 s on 16 vCPUs (Intel Xeon)."]}}